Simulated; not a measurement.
{"formula": "PrPt", "space_group": "Pnma", "property": "relaxed structure and ground state", "method": {"name": "HSEsol", "program": "our DFT code", "in_general": "The crystal is relaxed with density functional theory in our DFT code, a plane-wave PAW code, using HSEsol, a hybrid of PBEsol with a quarter of exact exchange at short range, with spin. DFT starts from a learned potential's guess (PET-MAD or PET-OMat) where that lies near the starting structure, and from the starting structure too where the guess goes far. A few collinear magnetic orders are tried wherever a moment survives, and the relaxation keeps the starting symmetry unless such an order lowers it. All this is at 0 K, for perfectly ordered crystals, without zero-point energy, spin–orbit coupling, a Hubbard U or long-range dispersion forces. Here r²SCAN relaxes each crystal first and searches its magnetic orders. HSEsol then relaxes it again on a coarser k-mesh, and its energy is corrected to the usual mesh by the change that r²SCAN shows between the two. In HSE06, where we tested it, that leaves an error of about 2 meV per atom in an insulator, and up to 20 in a metal. Where both functionals give a crystal no moments and a gap of over 0.15 eV, and r²SCAN shows that the coarser mesh displaces its structure, that is corrected in the same way.", "caveats": ["Holding 4f in the core can leave false steps in formation energy against La and Lu, which keep it in the valence. We haven't measured them in HSEsol. A frozen 4f shell overstates the lanthanides' contraction. In our r²SCAN tests against measured cells, insulators' volumes were typically 2% too large with Pr or Nd and 1 to 2% too small with Dy to Tm, against 0.5% too large with Y, La or Lu.", "HSEsol keeps HSE06's screening length, which HSE06's authors chose partly by its agreement with 13 solids' measured band gaps.", "Our PAW files hold the 4f electrons of Pr in the core, as those of a trivalent ion, so its 4f moments and levels are left out unless a method treats that shell by name."]}, "notes": ["Pr is calculated as trivalent, with its 4f electrons held in the core, so their moment and levels are left out. Its PAW file is pslibrary's, regenerated by Quantum ESPRESSO 7.5's atomic code with an added f projector that was set by agreement with VASP.", "Holding 4f in the core can leave false steps in formation energy against La and Lu, which keep it in the valence. We haven't measured them in HSEsol. A frozen 4f shell overstates the lanthanides' contraction. In our r²SCAN tests against measured cells, insulators' volumes were typically 2% too large with Pr or Nd and 1 to 2% too small with Dy to Tm, against 0.5% too large with Y, La or Lu.", "HSEsol began from r²SCAN's result, and ran on a coarser k-mesh. Its energy is corrected to the usual mesh by the change that r²SCAN shows between the two, which in a metal leaves it uncertain by 5 to 20 meV per atom."], "structure": {"cell": {"a": 7.287, "b": 4.615, "c": 5.687}, "sites": [["Pr", "4c", 0.1819, 0.25, 0.1387], ["Pt", "4c", 0.0426, 0.25, 0.6493]], "relaxed_in": "HSEsol", "starting_structure": "a calculated one from the Materials Project", "before_relaxation": {"space_group": "Pnma", "cell": {"a": 7.418, "b": 4.619, "c": 5.744}, "sites": [["Pr", "4c", 0.1831, 0.25, 0.1381], ["Pt", "4c", 0.0444, 0.25, 0.6525]]}}, "values": {"volume_Å3_per_atom": 23.91, "density_g_per_cm3": 11.67, "formation_energy_eV_per_atom": -1.198, "band_gap_eV": 0.0, "magnetic_order_without_4f_moments": "none"}, "notes_on_the_results": {"notes": ["Relaxed PrPt: space group Pnma, 8 atoms in the primitive cell, 23.91 Å³ per atom, 11.67 g/cm³", "Neighbours: Pr has 7 Pt at 2.96 to 3.10 Å and 8 Pr (4 at 3.79, 2 at 3.85 and 2 at 3.86 Å). Pt has 2 Pt at 2.93 Å and 7 Pr at 2.96 to 3.10 Å.", "Formation energy: −1.198 eV per atom, from double hcp Pr (space group P6_3/mmc) and fcc Pt (space group Fm-3m, ferromagnetic in the lowest state that our search found in HSEsol, unlike the real metal).", "Magnetism: no moments. Pr's 4f moment is left out, since its 4f electrons are held in the core. No lower state with moments came from a search in r²SCAN, or from a start with high spins in HSEsol.", "r²SCAN had relaxed the crystal to 24.63 Å³ per atom.", "Band gap (HSEsol): none, so it is a metal."]}, "run_times": {"this_calculation": ["Our DFT code, r²SCAN single point, 7 runs (8 atoms): from 4 s (90 k-points) to 28 s (480 k-points) on 4 vCPUs (AMD EPYC), summing to 1.9 min.", "Our DFT code, r²SCAN relaxation, 2 runs (8 atoms, 5 steps): 8 s (200 k-points) and 14 s (480 k-points) on 16 vCPUs (AMD EPYC).", "Our DFT code, HSEsol single point, 3 runs (8 atoms, 90 k-points): from 94 s to 4.4 min (spin-polarised) on 16 vCPUs, summing to 8.7 min.", "Our DFT code, HSEsol relaxation (8 atoms, 90 k-points, 6 steps): 5.7 min on 16 vCPUs (AMD EPYC).", "Together these used 4.1 vCPU-hours."]}}